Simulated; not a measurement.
{"formula": "GaSb", "space_group": "F-43m", "property": "the optical frequencies, with the atoms that move in each", "method": {"name": "lattice dynamics at Γ, starting from the crystal as relaxed in PBEsol", "program": "our DFT code", "run_in": "PBEsol", "as_run": ["Our DFT code calculated the vibrations at Γ by perturbation theory in PBEsol, for the relaxed crystal."], "in_general": "The harmonic frequencies at the zone centre of the primitive cell are calculated in the ground state's own method and magnetic order, for a metal or an insulator. They leave out the longitudinal shift, anharmonicity and the rest of the zone, so they can't show that a crystal is stable. Against 15 or more crystals' measurements, r²SCAN's and HSE06's highest frequency was typically 2 or 3% off, more if soft. Our DFT code gives the force constants, or VASP the forces on displaced atoms, from which our own scripts take them. The scripts impose the crystal's symmetry and the acoustic sum rule, and find the modes."}, "notes": ["Our DFT code calculated the vibrations at Γ by perturbation theory in PBEsol, for the relaxed crystal."], "values": {"lowest_optical_vibration_at_Γ_in_cm⁻¹": 220, "highest_vibration_at_Γ_without_the_longitudinal_shift_in_cm⁻¹": 220}, "structure": {"cell": {"a": 6.111}, "sites": [["Ga", "4a", 0, 0, 0], ["Sb", "4c", 0.25, 0.25, 0.25]], "relaxed_in": "PBEsol", "starting_structure": "a calculated one from the Materials Project"}, "notes_on_the_results": {"notes": ["Optical vibrations at Γ in cm⁻¹: 220 (×3). Its kinetic energy is 64% Ga and 36% Sb.", "Each element's frequency in cm⁻¹, if one of its atoms moved in every primitive cell, all in step, with the other atoms held, as a root mean square over sites and directions: Ga 175 and Sb 133. The root mean square of all the frequencies at Γ, with the three acoustic ones as zero, is 155 cm⁻¹."]}, "run_times": {"this_calculation": ["Our DFT code, PBEsol DFPT Γ-point phonons with their ground state (2 atoms, 15×15×15 k-mesh): 60 s on 4 vCPUs (Intel Xeon)."]}}